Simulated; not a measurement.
{"material": "amorphous Al₅₅Si₂₆P₁₉ oxide", "nominal_atomic_percent": {"Al": 19.5, "O": 64.54, "P": 6.74, "Si": 9.22}, "how_its_cells_were_made": "The learned potential PET-MAD-S 1.6 cooled 6 melts of about 99 atoms (starting temperature 3300 to 4300 K) at 74 to 94 K/ps, with its pressure corrected to DFT's, to 45% of their starting temperature, and then to 300 K in a few ps. VASP, in r²SCAN+rVV10 without spin, then relaxed each glass's atoms and volume at 0 K. Springs kept the hot anions from pairing. So fast a quench leaves more disorder than a real glass has, and the composition may really crystallise or unmix.", "cell": "Number 1 of 6. One cell's values scatter about the glass's.", "atoms_in_the_cell": {"Al": 19, "O": 64, "P": 7, "Si": 9}, "structure": {"method": "A learned potential's quench, last relaxed in r²SCAN+rVV10 by our DFT code.", "cubic_cell_side_angstrom": 10.561, "positions_angstrom": {"Al": [[0.49, 7.11, 9.83], [5.67, 7.11, 9.32], [4.74, 6.97, 5.75], [8.99, 7.94, 7.56], [3.87, 8.29, 2.9], [1.01, 6.6, 2.22], [4.4, 10.11, 4.96], [4.81, 10.47, 1.56], [9.3, 1.38, 10.05], [10.16, 9.71, 1.39], [2.26, 8.96, 6.63], [8.89, 4.9, 2.6], [7.54, 6.78, 4.16], [2.65, 3.09, 7.59], [7.62, 2.99, 6.22], [5.18, 9.38, 7.63], [7.17, 9.32, 10.48], [1.65, 3.96, 2.44], [5.41, 2.87, 0.77]], "O": [[8.75, 5.41, 0.65], [9.96, 7.42, 6.26], [7.79, 8.51, 4.62], [0.91, 5.35, 5.75], [4.52, 6.71, 2.32], [1.01, 2.57, 1.69], [8.22, 9.43, 6.97], [0.27, 5.05, 2.64], [4.63, 4.4, 1.16], [1.11, 9.93, 0.62], [7.79, 0.48, 9.63], [10.39, 9.48, 3.07], [3.64, 3.16, 6.15], [7.13, 7.37, 0.05], [7.07, 4.55, 6.7], [6.07, 2.42, 2.33], [4.3, 6.5, 10.41], [3.68, 9.15, 1.08], [1.66, 9.36, 5.04], [6.37, 10.17, 1.13], [10.35, 0.43, 6.2], [9.62, 0.88, 1.18], [6.37, 2.69, 9.93], [9.01, 3.17, 2.4], [2.48, 3.33, 3.88], [2.05, 7.85, 9.92], [9.26, 2.74, 5.74], [8.94, 5.61, 4.57], [1.98, 7.25, 7.09], [2.26, 4.81, 7.72], [4.0, 1.36, 4.54], [6.08, 9.93, 5.91], [3.39, 2.52, 9.03], [7.02, 4.62, 3.1], [9.47, 3.07, 10.14], [8.71, 8.9, 0.81], [2.49, 5.49, 1.57], [10.44, 7.27, 1.02], [7.6, 6.87, 7.49], [1.49, 1.83, 7.26], [2.08, 8.04, 2.72], [8.6, 4.87, 8.57], [0.38, 7.15, 3.97], [3.38, 5.79, 5.67], [6.1, 6.42, 4.93], [3.07, 10.33, 9.49], [4.88, 7.59, 7.44], [5.27, 0.69, 8.64], [7.25, 1.9, 7.49], [8.27, 6.78, 2.51], [4.05, 8.26, 4.74], [3.75, 9.94, 6.68], [6.02, 8.9, 9.13], [6.83, 2.61, 4.7], [4.82, 3.76, 4.01], [4.32, 1.4, 0.59], [10.27, 0.88, 8.71], [6.13, 5.46, 8.84], [9.73, 7.88, 9.08], [8.2, 0.37, 4.93], [4.56, 9.95, 3.19], [0.35, 5.36, 9.71], [1.24, 9.84, 7.72], [10.36, 1.42, 3.72]], "P": [[7.33, 5.42, 7.9], [6.29, 3.37, 3.52], [2.17, 5.82, 6.58], [0.58, 0.63, 7.52], [3.69, 2.83, 4.67], [4.05, 5.81, 1.17], [7.61, 9.66, 5.59]], "Si": [[10.14, 2.07, 2.23], [0.98, 8.7, 3.8], [9.5, 4.64, 9.94], [10.25, 6.31, 5.19], [8.56, 7.18, 0.93], [3.92, 1.12, 9.55], [6.7, 1.5, 8.91], [9.56, 1.32, 5.1], [2.42, 9.26, 0.01]]}}, "density": {"method": "The volume that VASP's r²SCAN+rVV10 gave after the learned potential's quench.", "known_error": "It was 4% from the measured density (root mean square) in 45 oxide glasses and dense films.", "g_per_cm3": 2.83}, "thermal_conductivity": {"method": "Calculated by the harmonic theory of Allen and Feldman, in r²SCAN+rVV10 without spin, by our plane-wave PAW DFT code. That relaxed the cell's atoms again at its volume, to 0.003 eV/Å, and found its force constants by perturbation theory, at 500 eV and Γ. They were interpolated to 4×4×4 wavevectors, with the long-ranged forces of the Born charges. A mode's diffusivity sums its couplings to the others by the heat flux, and we gave that sum's delta function a Gaussian's standard deviation of 1.5 meV, which is four spacings of the lower half of the modes. The modes have Bose–Einstein statistics, and the structure is frozen at every temperature. Anharmonicity, the long free paths of sound waves, any electrons' heat and a film's interfaces are left out.", "known_error": "It usually reads low, and it failed its check on films. For about 55 bulk oxide glasses at room temperature, it gave a median 0.8 of the measured value, and 0.65 to 1.1 for eight in ten. About a quarter of those were measured as diffusivities, which we multiplied by our own heat capacities. For 19 oxide and nitride films the median was 0.8 too, but that range was 0.5 to 1.6, and it predicted the changes between one laboratory's films no better than assuming none. In–Zn and In–Ga–Zn oxides read 0.45 to 0.75, and no oxide of Hf or Zr could be checked. Other temperatures are nearly unchecked, and the cold values can be much lower still, as Si₃N₄'s was at 100 K.", "at_300_k_w_per_m_k": 1.05, "along_x_y_and_z_at_300_k_w_per_m_k": [0.989, 1.05, 1.1], "by_temperature_w_per_m_k": {"100 K": 0.483, "150 K": 0.694, "200 K": 0.847, "250 K": 0.961, "300 K": 1.05, "400 K": 1.16, "500 K": 1.23, "600 K": 1.28}}, "dielectric_response": {"method": "Perturbation theory in r²SCAN+rVV10 by our DFT code, on a shifted 2×2×2 mesh, with the ions' part from the harmonic modes at Γ. One soft mode can dominate that part in a cell.", "known_error": "These weren't themselves checked against measurements. In 356 oxide cells both constants were a median 2% above those of a method in VASP, whose static constant erred by about 25% against measured oxides. That one was 1.6 to 1.8 times too high for five of nine films with much La or Zr, and only 0.4 to 0.6 of the four highest measured constants, those of Nb₂O₅, SrTa₂O₆, LaLuO₃ and a bismuth borate.", "electronic_dielectric_constant": 2.54, "static_dielectric_constant": 6.4, "mean_born_charges_e": {"Al": 2.83, "O": -1.68, "P": 3.62, "Si": 3.2}}, "run_times": ["r²SCAN+rVV10 relaxation, perturbation theory with a field and Allen–Feldman sums in our DFT code (99 atoms): 415 s on 16 vCPUs (AMD EPYC)."]}